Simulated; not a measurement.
{"formula": "BiInSe3", "space_group": "R3m", "property": "point defect", "of": {"defect": "In on Bi's site"}, "method": {"name": "r²SCAN+rVV10 supercell at one k-point, searched from several starting structures in PBEsol, corrected for its size, and set against HSE06's band edges", "program": "VASP 6.6.1, with our DFT code for the band edges and the permittivity, and pydefect 0.10.1 for the correction", "known_error": "This sort of defect wasn't checked systematically, but donors' levels deeper than 0.1 eV were 0.4 eV from measured ones on average, and anion vacancies' 0.6 eV; formation energies were 0.5 eV off for Schottky and Frenkel pairs, nearly all in halides, and a like calculation of neutral oxygen vacancies was 0.8 eV off."}, "notes": ["Charges from 0 to −2 were calculated, in a supercell of 50 atoms whose images lie 10.7 Å apart. There, at one mean-value k-point, away from Γ, VASP relaxed seven defect structures with PBEsol, and then, with r²SCAN+rVV10, the best at each charge that the defect held. A relaxation stops, often at its first step in the second functional, once it is predicted to gain under 4 meV more in the first or 8 meV in the second, and that gain is counted. One that runs out of steps may have up to 50 meV left. The size correction (after Kumagai and Oba) uses a static permittivity of 13 to 53 by axis.", "Only the nearest neighbours are listed, so longer bonds may be left out.", "The remaining notes are on the crystal's structure and ground state.", "The ground state's two gaps alone don't show whether spin–orbit coupling has inverted the bands.", "Without spin–orbit coupling, the gap in r²SCAN+rVV10 of a compound of Pb, Bi or Po can be far wider than the real one, as it is in PbTe and Bi₂Te₃.", "With spin–orbit coupling a gap in r²SCAN+rVV10 is usually too narrow, unless the bands are inverted, so it needn't be nearer the real one than the gap without."], "caution": "Some of these results are doubtful; see the notes after them.", "values": {"host_band_gap_eV": 1.22, "stable_charges": [0], "further_charges_may_be_stable": true, "transition_levels": [], "formation_energy_with_fermi_level_at_valence_band_top_eV": {"0": 0.03}, "formation_energy_with_fermi_level_in_mid_gap_eV": 0.03}, "structure": {"cell": {"a": 4.046, "c": 28.743}, "sites": [["Bi", "3a", 0, 0, 0], ["In", "3a", 0, 0, 0.2021], ["Se", "3a", 0, 0, 0.3886], ["Se", "3a", 0, 0, 0.5968], ["Se", "3a", 0, 0, 0.8232]], "relaxed_in": "r²SCAN+rVV10", "starting_structure": "a calculated one from the Materials Project"}, "ground_state": {"method": "r²SCAN+rVV10", "program": "our DFT code", "energy_above_hull_meV_per_atom": 4, "magnetic_order": "none"}, "notes_on_the_results": {"notes": ["Aligned by the mean electrostatic potential, HSE06's valence-band top lies 0.16 eV below r²SCAN+rVV10's, and its conduction-band bottom 0.03 eV above r²SCAN+rVV10's, whose gap is 1.03 eV with the supercell's settings. These values leave out spin–orbit coupling, which narrows the ground state's gap by 0.51 eV. Unless it is said below, a deep level stays put while those edges move, so its depth changes by that edge's shift.", "The defect is neutral at every Fermi level, with no level in the gap.", "At a charge of 0, it has 6 Se at 2.72 to 2.97 Å, where Bi had 6 Se at 2.82 to 3.08 Å.", "These energies put the crystal 4 meV per atom above its competing phases of other formulas, which is within the functional's error, so it is taken as level with them, which narrows the chemical potentials' range or fixes them.", "No run was made at a positive charge, since the search stops where PBEsol shows no level of the defect's own for more holes, so such a state isn't ruled out.", "These further numbers aren't settled. A state at a charge of −2 isn't counted, since a carrier is too loosely held for this method to be trusted on its energy. If it is counted, then by r²SCAN+rVV10's own states, at 0, −1 and −2, (0/−2) lies 0.03 eV below the conduction-band bottom. A carrier in a wide orbital is counted from its band edge there, and moves with it from r²SCAN to HSE06. The energy of so spread an electron depends on the cell. At its one k-point, the perfect crystal's lowest empty level lies 0.38 eV above the conduction-band bottom."]}, "run_times": {"this_property": ["Our DFT code, r²SCAN single point, 2 runs (5 atoms): 8 s (100 k-points) and 16 s (392 k-points) on 4 vCPUs (AMD EPYC).", "Our DFT code, r²SCAN single point with band energies, 3 runs (5 atoms): from 7 s (144 k-points, bands at 4 k-points) to 13 s (100 k-points, bands at 33 k-points) on 4 vCPUs (AMD EPYC), summing to 32 s.", "Our DFT code, HSE06 single point with band energies (5 atoms, 121 k-points, bands at 7 k-points): 2.3 min on 16 vCPUs (AMD EPYC).", "Our DFT code, r²SCAN DFPT Γ-point phonons, permittivity and Born charges with their ground state (5 atoms, 200 k-points, further k-points of its own for the field's response): 36 s on 16 vCPUs (AMD EPYC).", "pydefect, finite-size charge corrections, 6 runs: 1 to 2 s each on 4 vCPUs (AMD EPYC), summing to 11 s.", "Its runs, timed or not, include those on the perfect crystal, and any on an element, but not those behind its hull of competing phases."]}}